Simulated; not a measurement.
{"formula": "SrPdF5", "space_group": "C2/c", "property": "lattice thermal conductivity", "of": {"temperature_K": 600}, "method": {"name": "the phonons' Boltzmann equation by relaxation times, with three-phonon and isotope scattering but none by spins, and wave-like tunnelling between branches, on forces from r²SCAN", "program": "The DFT code and phono3py 4.13, with our own scripts for the force constants", "known_error": "In our tests near 300 K, some in PBEsol, crystals that were too anharmonic for this method or had imaginary modes came out at 0.3 to 4 times the measured value."}, "notes": ["The crystal is taken as perfectly ordered, and any mixing of its elements on one kind of site, as in a solid solution, would usually lower the conductivity, and greatly if their masses differ widely.", "The forces are those of the antiferromagnetic state that was calculated, at 0 K. Heat that the spins carry is left out, and so is their scattering of phonons. That scattering would lower the lattice's part, above all where the spins are disordered. In our test at 300 K, MnF₂, MnO and MnTe, and NiO and Fe₂O₃ with a U, came out at 0.7 to 1.4 times their measured conductivities, but Cr₂O₃ at 3.4 times.", "An element's sites are numbered in the order in which the structure lists them.", "The remaining notes are on the crystal's structure and ground state.", "r²SCAN can choose the wrong magnetic order, or give one to a crystal that really has none."], "caution": "Some of these results are doubtful; see the notes after them.", "structure": {"cell": {"a": 9.561, "b": 6.575, "c": 8.405, "beta": 116.18}, "sites": [["Sr", "4e", 0, 0.4534, 0.25], ["Pd", "4a", 0, 0, 0], ["F", "4e", 0, 0.0707, 0.25], ["F", "8f", 0.0079, 0.2987, 0.9771], ["F", "8f", 0.2248, 0.0136, 0.6141]], "relaxed_in": "r²SCAN", "starting_structure": "a calculated one from the Alexandria database"}, "values": {"conductivity_W_per_m_K": null}, "ground_state": {"method": "r²SCAN", "program": "dft", "energy_above_hull_meV_per_atom": 27, "magnetic_order": "antiferromagnetic"}, "notes_on_the_results": {"notes": ["The conductivity isn't settled, since the fitted force constants give imaginary phonons, among them one of 7i cm⁻¹ at Γ, with 100% of its kinetic energy on F (53% on F3 and 46% on F2), which may be the fit's error or a real instability.", "With the imaginary modes simply left out, phono3py gives 0.93 W/(m K) at 600 K, as a mean over directions, with principal values from 0.79 to 1.1. That is by relaxation times and tunnelling, and without four-phonon scattering. It may be far off, and counts as no value. In our test in DFT, five real crystals with modes of up to 110i cm⁻¹ came out at 0.3 to 1.9 times their measured conductivities.", "In its harmonic spectrum, by frozen waves, a mode at Γ or on the zone's boundary is too soft, beside the calculation's noise, to be sure of its frequency or that it's real.", "The remaining notes are on the crystal's structure and ground state.", "Without a U, the gap in r²SCAN of a compound with moments on an open d shell can be several times too narrow."]}, "run_times": {"this_property": ["Drawing of randomly displaced supercells: 2 s on 4 vCPUs (AMD EPYC).", "r²SCAN single point, 104 runs (spin-polarised): from 11 s (42 atoms, 2×2×2 k-mesh) to 59 s (70 atoms, 18 k-points) on 16 vCPUs, summing to 38 min.", "PBEsol+U single point, 4 runs (14 atoms, spin-polarised): from 11 s (30 k-points, light settings) to 18 s (48 k-points) on 4 vCPUs (AMD EPYC), summing to 58 s.", "PBEsol+U single point (14 atoms, 189 k-points, spin-polarised): 20 s on 16 vCPUs (AMD EPYC).", "PBEsol+U search for the lowest filling of the orbitals, 2 runs (14 atoms, 15 k-points, spin-polarised, light settings): 7 to 9 s each on 4 vCPUs (AMD EPYC).", "PBEsol+U relaxation (14 atoms, 48 k-points, spin-polarised, 6 steps): 13 s on 16 vCPUs (AMD EPYC).", "PBEsol+U single point with band energies, 4 runs (14 atoms, 189 k-points, spin-polarised): from 18 s (bands at 30 k-points) to 33 s (bands at 182 k-points) on 16 vCPUs (AMD EPYC), summing to 90 s.", "PBEsol+U DFPT permittivity and Born charges with their ground state (14 atoms, 64 k-points, 432-point k-mesh for the density and further k-points of its own for the field's response, spin-polarised): 2.6 min on 32 vCPUs (AMD EPYC).", "phono3py, harmonic phonons, after a fit of force constants to given forces (14 atoms, 630 q-points): 72 s on 16 vCPUs (AMD EPYC).", "phono3py, phonon Boltzmann transport by relaxation times with three-phonon scattering, after a fit of force constants to given forces (14 atoms, 630 q-points): 4.1 min on 16 vCPUs (AMD EPYC).", "Together these used 14 vCPU-hours."]}}